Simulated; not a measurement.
{"formula": "KMnTc2O8", "space_group": "P-3m1", "property": "electric field gradients and quadrupole couplings", "method": {"name": "r²SCAN", "program": "dft", "known_error": "In our tests on 74 crystals, none a known magnet or with a U, 83 quadrupole couplings lay typically 10% from the measured ones, but small ones can be far off, and in four salts with nearly degenerate d orbitals Fe's Mössbauer splittings were mostly 1.6 to 3 times too large."}, "notes": ["The gradients are for atoms at rest. Vzz is the tensor's principal value of largest size. A coupling is the size of eQVzz/h, for the isotope's tabulated quadrupole moment Q (Stone, IAEA, INDC(NDS)-0833, 2021). A site's number counts its element's sites in the structure's order.", "The gradients are those of the magnetic state, whose order, uneven filling of the orbitals or slight distortion can give a site a gradient or an asymmetry that the structure's symmetry forbids. Where it makes a site's atoms differ, the largest is given. An NQR line leaves out the hyperfine field of that order, which would split it.", "The remaining notes are on the crystal's structure and ground state.", "Without a U, r²SCAN can turn an insulating oxide or halide with moments into a metal.", "r²SCAN can give a metal moments that are too large, or that the real one lacks, and can choose the wrong order."], "caution": "Some of these results are doubtful; see the notes after them.", "values": {"sites": {"K": {"Vzz_1e21_V_per_m2": -2.71, "asymmetry": 0.0, "isotope": "39K", "quadrupole_coupling_size_MHz": 3.95, "highest_NQR_line_MHz": 1.97}, "Mn": {"Vzz_1e21_V_per_m2": -0.34, "asymmetry": 0.0, "Vzz_axis": "along c", "isotope": "55Mn", "quadrupole_coupling_size_MHz": 2.68, "highest_NQR_line_MHz": 0.805}, "Tc": {"Vzz_1e21_V_per_m2": 3.46, "asymmetry": 0.0, "isotope": "99Tc", "quadrupole_coupling_size_MHz": 10.8, "highest_NQR_line_MHz": 1.8}, "O1": {"Vzz_1e21_V_per_m2": 3.5, "asymmetry": 0.0, "isotope": "17O", "quadrupole_coupling_size_MHz": 2.17, "highest_NQR_line_MHz": 0.65}, "O2": {"Vzz_1e21_V_per_m2": 5.42, "asymmetry": 0.05, "isotope": "17O", "quadrupole_coupling_size_MHz": 3.35, "highest_NQR_line_MHz": 1.01}}}, "structure": {"cell": {"a": 5.711, "c": 7.131}, "sites": [["K", "1a", 0, 0, 0], ["Mn", "1b", 0, 0, 0.5], ["Tc", "2d", "1/3", "2/3", 0.2426], ["O", "2d", "1/3", "2/3", 0.0019], ["O", "6i", 0.1664, 0.8336, 0.323]], "relaxed_in": "r²SCAN", "starting_structure": "a calculated one from the Alexandria database"}, "ground_state": {"method": "r²SCAN", "program": "dft", "energy_above_hull_meV_per_atom": 115, "magnetic_order": "ferromagnetic", "kind_of_order_is_decided_in_this_method": false}, "notes_on_the_results": {"notes": ["By Löwdin's projections, Mn's d orbitals hold 5.19 electrons, and dxy + dx²−y² − (dxz + dyz)/2 − dz² is +0.03, with z along the axis of Vzz. These counts move charge from anions to cations, so they compare only between sites with like neighbours, and to about 0.03 electron. A positive imbalance makes Vzz more positive, but uneven p orbitals, which aren't counted, often outweigh it.", "At K, Tc, O1 and O2, a coarser mesh of k-points may change the gradient by up to a quarter, or by 0.04 × 10²¹ V/m² where it is small.", "The remaining notes are on the crystal's structure and ground state.", "The magnetic order is undecided, since the lowest states are too close to rank with confidence.", "The Mn ions lie on a symmetry axis and, by a rough count from the net moment, may have their d level partly filled. Uniform strains that split it led to no clearly lower state, but no run started from a Jahn–Teller distortion that alternates from ion to ion. So r²SCAN could have missed a gap that needs such a distortion, or an order of the orbitals or charges.", "The ground state's Fermi level lies about 0.3 eV above a gap of about 0.9 eV, with 1 electron between them for every 12 atoms."]}, "run_times": {"this_property": ["r²SCAN single point with electric field gradients, 2 runs (12 atoms, spin-polarised): 9 s (525 k-points) and 34 s (972 k-points) on 16 vCPUs.", "r²SCAN single point (12 atoms, 525 k-points, spin-polarised): 13 s on 16 vCPUs (Intel Xeon).", "Together these used 15 vCPU-minutes."]}}